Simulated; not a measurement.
{"series": "A molecule breaks one of a surface atom's bonds (the etchant: HF; the proton's relay: H₂O; the surface: Si(110), with one H on each top Si atom; the site: 1; the atom's end groups at first: F; the kind of bond: one to the solid; the earlier steps' gas: HF)", "what_changes": "the number of earlier steps on that atom, and where an atom has unlike bonds the one that breaks", "about": "These values are gathered from the members' own records, and the series may have further members that aren't given here. A pair of members is compared in the methods that have both. The methods disagree on it if two put it in opposite orders, each by more than any stated margin, and it's otherwise too close to tell if one is within that margin. Signs are counted likewise. A percentage is null where the mean size is within the margin. Agreement between methods doesn't show that they're right.", "quantities": [{"quantity": "the barrier from the lowest earlier minimum on the surface to the saddle, in eV", "methods_and_checks": ["Plane-wave PAW DFT on slabs in VASP 6.6.1, with no zero-point terms. A learned potential proposed the structures, r²SCAN+rVV10 converged them, and any other method is a single point on those. Where 17 saddles from the same search were set against experiments, mostly for small molecules on silicon and metals, r²SCAN+rVV10's energy from the gas was off by 0.38 eV on average (70% of their mean size), and too low in 16. Against seven measured activation energies of eliminations from silanes, halodisilanes and germanes in the gas, r²SCAN+rVV10 with zero-point terms was off by 0.18 eV on average (8%), and missed our mark on the changes between like reactions (0.28 eV off, or about 100% of their mean size). On those molecules ωB97M-V (7%) and CCSD(T) (5%) met our marks. The highest step of one atom's removal didn't predict the measured activation energies of eight whole etches of Si and SiO₂, and missed our mark. Three of those, all by halogens or their atoms, had a stage for which no path to a stable product was found, and the other five were off by 0.8 eV on average (about 80%). These checks, and any counts of repeated searches, are from calculations in our DFT code, another code. The quickest 26 of 28 steps that were searched afresh in both codes had the same sort of outcome, though in one a search found only a part of the path. Their r²SCAN+rVV10 barriers and other energies differed by a mean 0.018 eV (under 2%), and by at most 0.05 eV but for two reaction energies (0.13 and 0.28 eV), whose searches probably found different products. The other 2 weren't compared. RPBE has no dispersion term, so can put a state that dispersion binds, as it does a large adsorbed molecule, far too high. The methods' agreement is therefore also counted without it. A value “on a cluster” is a hybrid's on the slab, corrected to the named method on a cluster that is cut from it, and so isn't independent of that hybrid's."]}, {"quantity": "the largest rise on the whole way from the reactants to the products, any desorption included, in eV", "methods_and_checks": ["Plane-wave PAW DFT on slabs in VASP 6.6.1, with no zero-point terms. A learned potential proposed the structures, r²SCAN+rVV10 converged them, and any other method is a single point on those. Where 17 saddles from the same search were set against experiments, mostly for small molecules on silicon and metals, r²SCAN+rVV10's energy from the gas was off by 0.38 eV on average (70% of their mean size), and too low in 16. Against seven measured activation energies of eliminations from silanes, halodisilanes and germanes in the gas, r²SCAN+rVV10 with zero-point terms was off by 0.18 eV on average (8%), and missed our mark on the changes between like reactions (0.28 eV off, or about 100% of their mean size). On those molecules ωB97M-V (7%) and CCSD(T) (5%) met our marks. The highest step of one atom's removal didn't predict the measured activation energies of eight whole etches of Si and SiO₂, and missed our mark. Three of those, all by halogens or their atoms, had a stage for which no path to a stable product was found, and the other five were off by 0.8 eV on average (about 80%). These checks, and any counts of repeated searches, are from calculations in our DFT code, another code. The quickest 26 of 28 steps that were searched afresh in both codes had the same sort of outcome, though in one a search found only a part of the path. Their r²SCAN+rVV10 barriers and other energies differed by a mean 0.018 eV (under 2%), and by at most 0.05 eV but for two reaction energies (0.13 and 0.28 eV), whose searches probably found different products. The other 2 weren't compared. RPBE has no dispersion term, so can put a state that dispersion binds, as it does a large adsorbed molecule, far too high. The methods' agreement is therefore also counted without it. A value “on a cluster” is a hybrid's on the slab, corrected to the named method on a cluster that is cut from it, and so isn't independent of that hybrid's."]}, {"quantity": "the saddle's energy from the gas, in eV", "methods_and_checks": ["Plane-wave PAW DFT on slabs in VASP 6.6.1, with no zero-point terms. A learned potential proposed the structures, r²SCAN+rVV10 converged them, and any other method is a single point on those. Where 17 saddles from the same search were set against experiments, mostly for small molecules on silicon and metals, r²SCAN+rVV10's energy from the gas was off by 0.38 eV on average (70% of their mean size), and too low in 16. Against seven measured activation energies of eliminations from silanes, halodisilanes and germanes in the gas, r²SCAN+rVV10 with zero-point terms was off by 0.18 eV on average (8%), and missed our mark on the changes between like reactions (0.28 eV off, or about 100% of their mean size). On those molecules ωB97M-V (7%) and CCSD(T) (5%) met our marks. The highest step of one atom's removal didn't predict the measured activation energies of eight whole etches of Si and SiO₂, and missed our mark. Three of those, all by halogens or their atoms, had a stage for which no path to a stable product was found, and the other five were off by 0.8 eV on average (about 80%). These checks, and any counts of repeated searches, are from calculations in our DFT code, another code. The quickest 26 of 28 steps that were searched afresh in both codes had the same sort of outcome, though in one a search found only a part of the path. Their r²SCAN+rVV10 barriers and other energies differed by a mean 0.018 eV (under 2%), and by at most 0.05 eV but for two reaction energies (0.13 and 0.28 eV), whose searches probably found different products. The other 2 weren't compared. RPBE has no dispersion term, so can put a state that dispersion binds, as it does a large adsorbed molecule, far too high. The methods' agreement is therefore also counted without it. A value “on a cluster” is a hybrid's on the slab, corrected to the named method on a cluster that is cut from it, and so isn't independent of that hybrid's."]}, {"quantity": "the adsorption energy, in eV", "methods_and_checks": ["Plane-wave PAW DFT on slabs in VASP 6.6.1, with no zero-point terms. A learned potential proposed the structures, r²SCAN+rVV10 converged them, and any other method is a single point on those. Where 17 saddles from the same search were set against experiments, mostly for small molecules on silicon and metals, r²SCAN+rVV10's energy from the gas was off by 0.38 eV on average (70% of their mean size), and too low in 16. Against seven measured activation energies of eliminations from silanes, halodisilanes and germanes in the gas, r²SCAN+rVV10 with zero-point terms was off by 0.18 eV on average (8%), and missed our mark on the changes between like reactions (0.28 eV off, or about 100% of their mean size). On those molecules ωB97M-V (7%) and CCSD(T) (5%) met our marks. The highest step of one atom's removal didn't predict the measured activation energies of eight whole etches of Si and SiO₂, and missed our mark. Three of those, all by halogens or their atoms, had a stage for which no path to a stable product was found, and the other five were off by 0.8 eV on average (about 80%). These checks, and any counts of repeated searches, are from calculations in our DFT code, another code. The quickest 26 of 28 steps that were searched afresh in both codes had the same sort of outcome, though in one a search found only a part of the path. Their r²SCAN+rVV10 barriers and other energies differed by a mean 0.018 eV (under 2%), and by at most 0.05 eV but for two reaction energies (0.13 and 0.28 eV), whose searches probably found different products. The other 2 weren't compared. RPBE has no dispersion term, so can put a state that dispersion binds, as it does a large adsorbed molecule, far too high. The methods' agreement is therefore also counted without it. A value “on a cluster” is a hybrid's on the slab, corrected to the named method on a cluster that is cut from it, and so isn't independent of that hybrid's."], "members": [{"member": "0, (*Si)(*SiH)₂SiF, bond to *Si (a back bond)", "note": "Its own record lists a doubt.", "r²SCAN+rVV10": -0.84, "CCSD(T) on a cluster": -0.69, "HSE06-D3(BJ)": -0.77, "rev-vdW-DF2": -0.79, "RPBE": -0.38, "ωB97M-V on a cluster": -0.74}, {"member": "0, (*Si)(*SiH)₂SiF, bond to *SiH (a chain bond)", "note": "Its own record lists a doubt.", "r²SCAN+rVV10": -0.84, "CCSD(T) on a cluster": -0.69, "HSE06-D3(BJ)": -0.77, "rev-vdW-DF2": -0.79, "RPBE": -0.38, "ωB97M-V on a cluster": -0.76}, {"member": "1, (*Si)(*SiH)SiF₂, bond to *Si (a back bond)", "note": "Earlier steps pressed their atoms into a tight place, and the value includes the relief of any strain there.", "r²SCAN+rVV10": -0.9, "HSE06-D3(BJ)": -0.81, "rev-vdW-DF2": -0.84, "RPBE": -0.39, "ωB97M-V on a cluster": -0.76}, {"member": "1, (*Si)(*SiH)SiF₂, bond to *SiH (a chain bond)", "note": "Its own record lists a doubt. Earlier steps pressed their atoms into a tight place, and the value includes the relief of any strain there.", "r²SCAN+rVV10": -0.84, "CCSD(T) on a cluster": -0.68, "HSE06-D3(BJ)": -0.76, "rev-vdW-DF2": -0.78, "RPBE": -0.38, "ωB97M-V on a cluster": -0.74}, {"member": "2, (*Si)SiF₃, bond to *Si (a back bond)", "note": "Its own record lists a doubt. Earlier steps left its group in a pit, and the value includes the relief of any strain there.", "r²SCAN+rVV10": -0.77, "CCSD(T) on a cluster": -0.62, "HSE06-D3(BJ)": -0.69, "rev-vdW-DF2": -0.71, "RPBE": -0.32, "ωB97M-V on a cluster": -0.66}], "agreement": {"margin": 0.03, "all methods but CCSD(T) on a cluster and RPBE and ωB97M-V on a cluster": {"on_each_member's_sign": {"agree": 5, "disagree": 0}, "on_each_pair's_order": {"agree": 7, "disagree": 0, "too_close_to_tell": 3}}, "all methods": {"on_each_member's_sign": {"agree": 5, "disagree": 0}, "on_each_pair's_order": {"agree": 4, "disagree": 0, "too_close_to_tell": 6}}, "HSE06-D3(BJ) against r²SCAN+rVV10": {"on_each_member's_sign": {"agree": 5, "disagree": 0}, "on_each_pair's_order": {"agree": 7, "disagree": 0, "too_close_to_tell": 3}, "mean_difference": 0.078, "mean_absolute_difference_as_percent_of_the_mean_size": 9.3, "mean_absolute_difference_in_changes_between_members_as_percent_of_their_mean_size": 19.2}, "rev-vdW-DF2 against r²SCAN+rVV10": {"on_each_member's_sign": {"agree": 5, "disagree": 0}, "on_each_pair's_order": {"agree": 7, "disagree": 0, "too_close_to_tell": 3}, "mean_difference": 0.056, "mean_absolute_difference_as_percent_of_the_mean_size": 6.7, "mean_absolute_difference_in_changes_between_members_as_percent_of_their_mean_size": 11.5}, "RPBE against r²SCAN+rVV10": {"on_each_member's_sign": {"agree": 5, "disagree": 0}, "on_each_pair's_order": {"agree": 4, "disagree": 0, "too_close_to_tell": 6}, "mean_difference": 0.468, "mean_absolute_difference_as_percent_of_the_mean_size": 55.8, "mean_absolute_difference_in_changes_between_members_as_percent_of_their_mean_size": 46.2}, "ωB97M-V on a cluster against r²SCAN+rVV10": {"on_each_member's_sign": {"agree": 5, "disagree": 0}, "on_each_pair's_order": {"agree": 4, "disagree": 0, "too_close_to_tell": 6}, "mean_difference": 0.106, "mean_absolute_difference_as_percent_of_the_mean_size": 12.6, "mean_absolute_difference_in_changes_between_members_as_percent_of_their_mean_size": 50.0}, "CCSD(T) on a cluster against r²SCAN+rVV10": {"on_each_member's_sign": {"agree": 4, "disagree": 0}, "on_each_pair's_order": {"agree": 3, "disagree": 0, "too_close_to_tell": 3}, "mean_difference": 0.152, "mean_absolute_difference_as_percent_of_the_mean_size": 18.5, "mean_absolute_difference_in_changes_between_members_as_percent_of_their_mean_size": 14.3}}}, {"quantity": "the reaction energy, in eV", "methods_and_checks": ["Plane-wave PAW DFT on slabs in VASP 6.6.1, with no zero-point terms. A learned potential proposed the structures, r²SCAN+rVV10 converged them, and any other method is a single point on those. Where 17 saddles from the same search were set against experiments, mostly for small molecules on silicon and metals, r²SCAN+rVV10's energy from the gas was off by 0.38 eV on average (70% of their mean size), and too low in 16. Against seven measured activation energies of eliminations from silanes, halodisilanes and germanes in the gas, r²SCAN+rVV10 with zero-point terms was off by 0.18 eV on average (8%), and missed our mark on the changes between like reactions (0.28 eV off, or about 100% of their mean size). On those molecules ωB97M-V (7%) and CCSD(T) (5%) met our marks. The highest step of one atom's removal didn't predict the measured activation energies of eight whole etches of Si and SiO₂, and missed our mark. Three of those, all by halogens or their atoms, had a stage for which no path to a stable product was found, and the other five were off by 0.8 eV on average (about 80%). These checks, and any counts of repeated searches, are from calculations in our DFT code, another code. The quickest 26 of 28 steps that were searched afresh in both codes had the same sort of outcome, though in one a search found only a part of the path. Their r²SCAN+rVV10 barriers and other energies differed by a mean 0.018 eV (under 2%), and by at most 0.05 eV but for two reaction energies (0.13 and 0.28 eV), whose searches probably found different products. The other 2 weren't compared. RPBE has no dispersion term, so can put a state that dispersion binds, as it does a large adsorbed molecule, far too high. The methods' agreement is therefore also counted without it. A value “on a cluster” is a hybrid's on the slab, corrected to the named method on a cluster that is cut from it, and so isn't independent of that hybrid's."], "members": [{"member": "0, (*Si)(*SiH)₂SiF, bond to *Si (a back bond)", "note": "Its own record lists a doubt.", "r²SCAN+rVV10": -1.01, "CCSD(T) on a cluster": -0.94, "HSE06-D3(BJ)": -0.78, "rev-vdW-DF2": -0.89, "RPBE": -0.65, "ωB97M-V on a cluster": -1.02}, {"member": "0, (*Si)(*SiH)₂SiF, bond to *SiH (a chain bond)", "note": "Its own record lists a doubt.", "r²SCAN+rVV10": -0.42, "CCSD(T) on a cluster": -0.34, "HSE06-D3(BJ)": -0.24, "rev-vdW-DF2": -0.27, "RPBE": 0.26, "ωB97M-V on a cluster": -0.44}, {"member": "1, (*Si)(*SiH)SiF₂, bond to *Si (a back bond)", "note": "Earlier steps pressed their atoms into a tight place, and the value includes the relief of any strain there.", "r²SCAN+rVV10": -1.98, "HSE06-D3(BJ)": -1.75, "rev-vdW-DF2": -1.81, "RPBE": -1.86, "ωB97M-V on a cluster": -2.02}, {"member": "1, (*Si)(*SiH)SiF₂, bond to *SiH (a chain bond)", "note": "Its own record lists a doubt. Earlier steps pressed their atoms into a tight place, and the value includes the relief of any strain there. It's to the lowest product found. The path's own is -0.77 eV in r²SCAN+rVV10.", "r²SCAN+rVV10": -0.92, "HSE06-D3(BJ)": -0.7, "rev-vdW-DF2": -0.71, "RPBE": -0.17}, {"member": "2, (*Si)SiF₃, bond to *Si (a back bond)", "note": "Its own record lists a doubt. Earlier steps left its group in a pit, and the value includes the relief of any strain there.", "r²SCAN+rVV10": -2.59, "CCSD(T) on a cluster": -2.66, "HSE06-D3(BJ)": -2.38, "rev-vdW-DF2": -2.44, "RPBE": -3.29, "ωB97M-V on a cluster": -2.59}], "agreement": {"margin": 0.03, "all methods but CCSD(T) on a cluster and RPBE and ωB97M-V on a cluster": {"on_each_member's_sign": {"agree": 5, "disagree": 0}, "on_each_pair's_order": {"agree": 10, "disagree": 0}}, "all methods": {"on_each_member's_sign": {"agree": 4, "disagree": 1}, "on_each_pair's_order": {"agree": 10, "disagree": 0}}, "HSE06-D3(BJ) against r²SCAN+rVV10": {"on_each_member's_sign": {"agree": 5, "disagree": 0}, "on_each_pair's_order": {"agree": 10, "disagree": 0}, "mean_difference": 0.214, "mean_absolute_difference_as_percent_of_the_mean_size": 15.5, "mean_absolute_difference_in_changes_between_members_as_percent_of_their_mean_size": 2.2}, "rev-vdW-DF2 against r²SCAN+rVV10": {"on_each_member's_sign": {"agree": 5, "disagree": 0}, "on_each_pair's_order": {"agree": 10, "disagree": 0}, "mean_difference": 0.16, "mean_absolute_difference_as_percent_of_the_mean_size": 11.6, "mean_absolute_difference_in_changes_between_members_as_percent_of_their_mean_size": 3.7}, "RPBE against r²SCAN+rVV10": {"on_each_member's_sign": {"agree": 4, "disagree": 1}, "on_each_pair's_order": {"agree": 10, "disagree": 0}, "mean_difference": 0.242, "mean_absolute_difference_as_percent_of_the_mean_size": 37.7, "mean_absolute_difference_in_changes_between_members_as_percent_of_their_mean_size": 64.1}, "ωB97M-V on a cluster against r²SCAN+rVV10": {"on_each_member's_sign": {"agree": 4, "disagree": 0}, "on_each_pair's_order": {"agree": 6, "disagree": 0}, "mean_difference": -0.0175, "mean_absolute_difference_as_percent_of_the_mean_size": 1.2, "mean_absolute_difference_in_changes_between_members_as_percent_of_their_mean_size": 1.7}, "CCSD(T) on a cluster against r²SCAN+rVV10": {"on_each_member's_sign": {"agree": 3, "disagree": 0}, "on_each_pair's_order": {"agree": 3, "disagree": 0}, "mean_difference": 0.0267, "mean_absolute_difference_as_percent_of_the_mean_size": 5.5, "mean_absolute_difference_in_changes_between_members_as_percent_of_their_mean_size": 6.9}}}]}